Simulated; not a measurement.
{"formula": "Sn2(SO4)3", "space_group": "P-1", "property": "doping limits", "method": {"name": "r²SCAN+rVV10 supercells of the charged native defects, at one k-point, corrected for their size, and set against HSE06's band edges", "program": "VASP 6.6.1, with our DFT code for the band edges and the permittivity, and pydefect 0.10.1 for the correction", "known_error": "Where two crystals' limits differed by 0.75 eV or more, the one with the lower value had reached the higher measured carrier density in 26 of 26 p-type pairs, mostly against three oxides, and 36 of 47 n-type ones, and in wide gaps the limits can be too hopeful by 0.7 eV or more."}, "notes": ["A limit is the Fermi level at which the first of these native defects costs nothing, and says nothing of whether a dopant dissolves or is shallow.", "The remaining notes are on the crystal's structure and ground state.", "The gap in r²SCAN+rVV10 is typically 20 to 30% too narrow, by our tests."], "values": {"host_band_gap_eV": 4.62, "p_type_limit_above_valence_band_eV": null, "n_type_limit_below_conduction_band_eV": null, "growth_for_these_limits": "the only one that competing phases leave"}, "structure": {"cell": {"a": 4.828, "b": 8.041, "c": 12.093, "alpha": 88.97, "beta": 86.57, "gamma": 73.51}, "sites": [["Sn", "1a", 0, 0, 0], ["Sn", "1b", 0, 0, 0.5], ["Sn", "2i", 0.2069, 0.4897, 0.2432], ["S", "2i", 0.1391, 0.8409, 0.7505], ["S", "2i", 0.3719, 0.289, 0.513], ["S", "2i", 0.3667, 0.2824, 0.9563], ["O", "2i", 0.0395, 0.6986, 0.7107], ["O", "2i", 0.0642, 0.0672, 0.157], ["O", "2i", 0.1186, 0.9751, 0.6612], ["O", "2i", 0.1901, 0.3638, 0.6081], ["O", "2i", 0.2048, 0.3621, 0.0552], ["O", "2i", 0.2842, 0.1395, 0.4661], ["O", "2i", 0.2966, 0.114, 0.9317], ["O", "2i", 0.3105, 0.7709, 0.0259], ["O", "2i", 0.3234, 0.7882, 0.4485], ["O", "2i", 0.3208, 0.3906, 0.8582], ["O", "2i", 0.3857, 0.4062, 0.4214], ["O", "2i", 0.4337, 0.7841, 0.7851]], "relaxed_in": "r²SCAN+rVV10", "starting_structure": "a calculated one from the Open Quantum Materials Database"}, "ground_state": {"method": "r²SCAN+rVV10", "program": "our DFT code", "energy_above_hull_meV_per_atom": 5, "magnetic_order": "none"}, "notes_on_the_results": {"notes": ["The limits are from vacancies of Sn, S and O; the vacancy of a whole SO₄ group; interstitial Sn, S and O; the antisites Sn on S, Sn on O, S on Sn, S on O, O on Sn and O on S. Of the sites of O, only three were calculated. Net charges are in brackets, with any spin. The elements' usual charges are no guide here, so each is taken with its electrons paired at growing charges of both signs, up to one that is too great for it, and beyond 4 only as far as its ions' full charges lead. Unpaired electrons are tried where one of those states has a level for them. A listed state needn't be the defect's stable one anywhere in the gap, and at a high charge may include carriers that the host traps beside it. A defect that rebuilds its bonds in a way that wasn't calculated may cost less, which would make a limit too hopeful. No group was calculated as an interstitial. The supercell has 102 atoms, and its images lie 10.5 Å apart. There, at one mean-value k-point, away from Γ, VASP relaxed 343 defect structures with PBEsol, and then, with r²SCAN+rVV10, each defect's best at each charge that it held. A relaxation stops, often at its first step in the second functional, once it is predicted to gain under 4 meV more in the first or 8 meV in the second, and that gain is counted. One that runs out of steps may have up to 50 meV left. The size correction (after Kumagai and Oba) uses a static permittivity of 7 to 23 by axis.", "Aligned by the mean electrostatic potential, HSE06's valence-band top lies 0.52 eV below r²SCAN+rVV10's, and its conduction-band bottom 0.38 eV above r²SCAN+rVV10's, whose gap is 3.72 eV with the supercell's settings. These values leave out spin–orbit coupling, which hardly changes the ground state's gap. HSE06 can make a gap this wide too narrow, and both limits too hopeful. In our tests the limits were up to 0.7 eV too hopeful in main-group oxides and nitrides, and the gaps fell shortest in salts, while those of titanates and a tantalate were about right. The chemical potentials are bounded by the crystal's competing phases, calculated in our DFT code with r²SCAN+rVV10 at 0 K, and by O₂ at 1000 K and 1 bar, with free energies from CODATA and the NIST-JANAF tables. Any lower form of its own formula is ignored. These energies put the crystal 5 meV per atom above its competing phases of other formulas, which is within the functional's error, so it is taken as level with them, which narrows the chemical potentials' range or fixes them.", "p-type limit: not settled, since the whole cell rearranged around the O vacancy (4+), one form of interstitial Sn (4+), one form of interstitial S (4+), interstitial S (6+), one form of Sn on O (4+), one form of S on O (4+), S on O (6+) and S on O (8+), which might pin first. The structures that did settle put it at 0.79 eV or more, counted from the valence-band top into the gap. With the Fermi level at that value, S on O (2+) costs nothing. This is with chemical potentials, counted from the elements at 0 K, of −2.30 eV for Sn, 0.00 eV for S and −1.78 eV for O, in equilibrium with elemental S, solid SnO₂ from the Materials Project and solid Sn(SO₄)₂ from the Materials Project.", "In that growth, with the Fermi level at the valence-band top, the formation energies, in the order in which the donors would pin it, are −1.58 eV for S on O (2+), −1.78 eV for interstitial Sn (3+, spin 1/2), −1.18 eV for the O vacancy (2+), −1.71 eV for S on O (3+, spin 1/2), −2.26 eV for interstitial Sn (4+), −1.12 eV for interstitial Sn (2+), −1.11 eV for interstitial S (2+), −1.48 eV for interstitial S (3+, spin 1/2), −1.92 eV for S on O (4+), −1.84 eV for the SO₄ vacancy (4+), −1.82 eV for interstitial S (4+), −0.70 eV for the SO₄ vacancy (2+), −1.36 eV for Sn on O (4+), −0.55 eV for Sn on O (3+, spin 1/2), −0.11 eV for S on O (+, spin 1/2), 0.10 eV for Sn on O (2+), 0.71 eV for interstitial O (2+), 1.04 eV for S on Sn (2+), 0.68 eV for the O vacancy (+, spin 1/2), 0.80 eV for interstitial S (+, spin 1/2), 2.33 eV for Sn on S (2+), 1.34 eV for the SO₄ vacancy (+, spin 1/2), 6.70 eV for the S vacancy (4+), 1.84 eV for interstitial Sn (+, spin 1/2), 2.16 eV for S on Sn (+, spin 1/2), 6.61 eV for the S vacancy (3+, spin 1/2), 2.54 eV for interstitial O (+, spin 1/2), 7.70 eV for O on S (3+, spin 1/2), 2.75 eV for Sn on O (+, spin 1/2), 6.16 eV for the S vacancy (2+), 3.45 eV for Sn on S (+, spin 1/2), 8.27 eV for O on S (2+), 6.85 eV for the S vacancy (+, spin 1/2) and 9.21 eV for O on S (+, spin 1/2). Where a defect costs more at a greater charge, by these energies it never takes that charge with the Fermi level in the gap. For the Sn vacancy (2+), the Sn vacancy (4+), a lower form of the S vacancy (4+), interstitial O (4+), a lower form of Sn on S (2+), Sn on S (4+), a lower form of Sn on O (2+), Sn on O (6+), a lower form of S on Sn (2+), S on Sn (4+), O on Sn (2+), O on Sn (4+) and O on S (4+) there is only a rough estimate from PBEsol, by which each would pin the Fermi level later. S on O (2+) has 1 S at 2.11 Å and 1 Sn at 2.45 Å, where O had 1 S at 1.45 Å, and lies 1.3 Å off the site, and one O atom has moved 0.7 Å towards the defect's site.", "n-type limit: not settled, since the whole cell rearranged around the O vacancy (4−), which might pin first. The structures that did settle put it at 1.89 eV or more, counted from the conduction-band bottom into the gap. With the Fermi level at that value, the Sn vacancy (2−) costs nothing. This is in the same growth.", "In that growth, with the Fermi level at the conduction-band bottom, the formation energies, in the order in which the acceptors would pin it, are −3.78 eV for the Sn vacancy (2−), −6.73 eV for the Sn vacancy (4−), −5.61 eV for S on O (4−), −2.74 eV for the O vacancy (2−), −3.94 eV for the O vacancy (3−, spin 1/2), −5.20 eV for the SO₄ vacancy (4−), −6.35 eV for S on O (5−, spin 1/2), −4.60 eV for S on Sn (4−), −3.34 eV for S on O (3−, spin 1/2), −4.40 eV for Sn on S (4−), −2.18 eV for S on O (2−), −2.17 eV for interstitial O (2−), −2.07 eV for the SO₄ vacancy (2−), −2.91 eV for the SO₄ vacancy (3−, spin 1/2), −5.61 eV for O on Sn (6−), −1.73 eV for interstitial S (2−), −4.13 eV for O on Sn (5−, spin 1/2), −2.23 eV for S on Sn (3−, spin 1/2), −2.78 eV for O on Sn (4−), −1.98 eV for Sn on S (3−, spin 1/2), −0.55 eV for the O vacancy (−, spin 1/2), −1.02 eV for S on Sn (2−), −0.93 eV for Sn on S (2−), −0.40 eV for interstitial Sn (2−), −1.16 eV for O on S (6−), −0.35 eV for O on Sn (3−, spin 1/2), −0.26 eV for the S vacancy (4−), 0.33 eV for O on Sn (2−), 0.24 eV for interstitial S (−, spin 1/2), 1.26 eV for O on S (4−), 1.20 eV for the S vacancy (3−, spin 1/2), 0.85 eV for Sn on O (2−), 0.55 eV for the SO₄ vacancy (−, spin 1/2), 0.57 eV for interstitial O (−, spin 1/2), 2.95 eV for O on S (3−, spin 1/2), 1.33 eV for S on Sn (−, spin 1/2), 3.27 eV for the S vacancy (2−), 1.97 eV for Sn on S (−, spin 1/2), 2.25 eV for interstitial Sn (−, spin 1/2), 5.22 eV for O on S (2−), 2.96 eV for O on Sn (−, spin 1/2), 3.08 eV for Sn on O (−, spin 1/2), 5.51 eV for the S vacancy (−, spin 1/2) and 7.69 eV for O on S (−, spin 1/2). For a lower form of the S vacancy (4−), the S vacancy (6−), a lower form of the SO₄ vacancy (4−), interstitial Sn (4−), interstitial Sn (3−), interstitial S (4−), interstitial O (4−), a lower form of Sn on O (2−), Sn on O (4−), a lower form of O on Sn (6−), a lower form of O on S (4−), a lower form of O on S (6−), O on S (8−) and O on S (5−) there is only a rough estimate from PBEsol, by which each would pin the Fermi level later. Around the Sn vacancy (2−), its 5 nearest O (at first 2.22 to 2.58 Å away) move about 0.05 Å outwards.", "The SO₄ vacancy (3+) and Sn on O (5+) are left out, since each doesn't hold that charge here, and takes electrons from the valence band or from distant atoms. The Sn vacancy (3−) and S on O (−) are left out, since each doesn't hold that charge here, and gives electrons to the conduction band or to distant atoms. Whether a defect holds a charge was tested only in PBEsol or r²SCAN, so a state that is left out might be held with the Fermi level between r²SCAN's band edge and HSE06's. One of the runs for each of O on S (4+), Sn on S (4−), O on Sn (4−), O on Sn (6−), O on S (2−) and O on S (6−) gave no usable energy, so a cheaper form may have been missed."]}, "run_times": {"this_property": ["Our DFT code, r²SCAN single point, 2 runs (34 atoms): 9 s (24 k-points) and 26 s (96 k-points) on 16 vCPUs (AMD EPYC).", "Our DFT code, r²SCAN single point with band energies, 4 runs (34 atoms): from 18 s (48 k-points, bands at 4 k-points) to 66 s (24 k-points, bands at 74 k-points) on 16 vCPUs (AMD EPYC), summing to 2.2 min.", "Our DFT code, HSE06 single point with band energies (34 atoms, 16 k-points, bands at 5 k-points): 4.7 min on 16 vCPUs (AMD EPYC).", "Our DFT code, r²SCAN DFPT Γ-point phonons, permittivity and Born charges with their ground state (34 atoms, 24 k-points, further k-points of its own for the field's response): 2.3 min on 16 vCPUs (AMD EPYC).", "pydefect, finite-size charge corrections, 415 runs: 2 to 8 s each on 4 vCPUs, summing to 19 min.", "Our DFT code, r²SCAN DFPT permittivity and Born charges with their ground state (34 atoms, 24 k-points, further k-points of its own for the field's response): 27 s on 16 vCPUs (AMD EPYC).", "Our DFT code, RPA@r²SCAN dielectric matrix at one q-point with its ground state (34 atoms, 2 k-points, 1,875 empty bands, 150 eV screening cutoff): 75 s on 16 vCPUs (AMD EPYC).", "Our DFT code, DD-RSH-CAM single point (34 atoms, 16 k-points): 3.3 min on 16 vCPUs (AMD EPYC).", "Our DFT code, DD-RSH-CAM's screened stand-in single point with band energies (34 atoms, 16 k-points, bands at 5 k-points): 5.7 min on 16 vCPUs (AMD EPYC).", "Its runs, timed or not, include those on the perfect crystal, and any on an element, but not those behind its hull of competing phases."]}}